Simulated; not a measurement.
{"material": "Tb on CdTe(110)", "family": "semiconductors under one contact", "design": {"semiconductor": "CdTe", "face": "(110)", "contact": "Tb"}, "name": "Tb on CdTe(110)", "semiconductor": "CdTe", "semiconductor_face": "(110)", "contact": "Tb", "contact_structure": "hcp", "contact_space_group": "P6_3/mmc", "spin": "none, so any magnetic order is left out", "terminating_element": null, "segregated_element": null, "method": "Periodic cells of alternating semiconductor and contact, each with two interfaces and its own orientation of the contact, which takes the strain. The learned potential PET-MAD chose each cell's endings and arrangement. Our DFT code then relaxed all but the semiconductor's middle in r²SCAN (PAW, 480 eV). A barrier joins r²SCAN's Fermi level to the bulk's HSE06 band edges through the electrostatic potential in that middle, with spin–orbit coupling in the valence edge. It and the interface energy are means of the cell's two interfaces. The interface energy is against the bulk semiconductor and the strained contact, whose strain energy is the learned potential's, at the chemical potentials given, which are in the middle of any range that is left free, and against the pure element for any added atoms. That with no reservoir has each cell at the potentials that favour it least, of those that the two crystals allow. A relaxation has settled once its forces are under 0.12 eV/Å and the next step promises under 0.03 eV, or once they are under 0.35 eV/Å and two steps have gained under 0.03 eV.", "check_against_measurements": {"summary": "The calculated electron barriers were compared with 84 published values, for cleanly laid metals and a few silicides on 16 semiconductors, and their difference between two semiconductors under one contact was 0.42 eV off (root mean square), or 0.38 eV without two partly finished cases. Diamond, SiC, GaN and ZnO were then set aside, as their barriers had been 0.6 to 1.2 eV off in separate checks of changing the contact, and on the other eleven it was 0.30 eV off, against 0.58 eV for predicting none, with barriers that were 0.16 eV too low on average, and nearly 0.4 eV on ZnS, ZnTe and CdTe. The difference between two contacts on one III–V crystal was worse than predicting none, and so was that between two nitrides or other such compounds on Si or Ge. On Ge, counting a later comparison, six of the seven contacts that were calculated under 0.35 eV measure 0.49 to 0.60. The ordered alloys, InAs, GaSb, AlSb, AlP, BP, BAs, BeTe, CdSe, the polar faces of CdS, compound contacts on any of these but Si and Ge, hole barriers, interface energies and the effect of changing the face are unchecked.", "properties": {"electron barrier": {"bar": "missed, with an error in a change of 0.42 eV, against a bar of 0.40 and 1.50 for predicting no change, once two partly finished cases are counted", "least_change_taken_as_resolved": "0.45 eV"}}, "failed": {"a barrier's change between two contacts on one III–V crystal": "an error in a change of 0.22 eV, against a bar of 0.40 and 0.17 for predicting no change", "a barrier's change between two nitrides or other such compounds on Si or Ge": "an error in a change of 0.36 eV, against a bar of 0.40 and 0.26 for predicting no change"}}, "known_limit": "Where our DFT code holds a lanthanide's 4f shell in the core, it uses pslibrary's PAW files with an added f projector. That projector was set by agreement with VASP, so a repeat in VASP isn't wholly independent.", "notes": ["the 4f electrons of Tb are held in the core, as for a trivalent atom", "every interface is clean and at 0 K; the search lets the outer 3 to 4 Å of each crystal mix, which for a reactive metal can take up most or all of the contact, as that may be only 11 Å thick", "the search is short and can miss the lowest arrangement, and the barriers have no image lowering or band bending", "the k-mesh is shifted to leave out the zone's centre, so states at a band's very edge aren't sampled; a negative barrier means that the Fermi level lies in the band, and its size is rough", "VASP supplied the band edges' small steps from the k-mesh to the true extrema, and the spin–orbit shift", "the learned potential was given Y in place of Tb"], "caution": "Some of these results are doubtful; see the notes after them.", "electron_barrier_eV": -0.13, "hole_barrier_eV": 1.38, "hse06_band_gap_eV": 1.24, "interface_energy_J_per_m2": -2.03, "interface_energy_with_no_reservoir_J_per_m2": -1.74, "values_are": "means over the cells", "cells_without_a_result": 0, "barrier_standard_error_eV": 0.11, "barrier_standard_error_is": "from the difference between a cell's two interfaces", "chemical_potentials_against_the_elements_eV": {"Cd": -0.57, "Te": -0.57, "Tb": 0.0}, "cells": [{"contact_face": "(10-10)", "contact_strains_percent": [3.7, -4.8], "area_angstrom2": 60.9, "formula": "Cd22Tb27Te28", "electron_barrier_eV": -0.07, "hole_barrier_eV": 1.32, "interface_energy_J_per_m2": -2.03, "rough_electron_barriers_at_the_semiconductors_upper_and_lower_faces_from_the_field_in_its_middle_eV": [-0.15, 0.0], "depth_of_the_deepest_atom_whose_bonding_differs_from_the_bulks_angstrom": 4.5, "k_mesh": [4, 4, 1], "largest_force_eV_per_angstrom": 0.066, "relaxation_settled": true, "thickest_mixed_layer_angstrom": 7.8, "contact_atoms": 27, "contact_atoms_over_3.6_angstrom_from_the_semiconductors": 4, "structure_from_the_learned_potential": {"lattice_angstrom": [[0.0, 6.561, 0.0], [-9.278, 0.0, 0.0], [-0.776, -2.424, 41.384]], "species": ["Tb", "Te", "Tb", "Te", "Tb", "Tb", "Tb", "Tb", "Tb", "Te", "Cd", "Te", "Te", "Cd", "Tb", "Tb", "Cd", "Cd", "Te", "Te", "Te", "Te", "Cd", "Cd", "Te", "Te", "Cd", "Cd", "Te", "Te", "Cd", "Cd", "Te", "Te", "Cd", "Cd", "Te", "Te", "Cd", "Cd", "Te", "Te", "Cd", "Cd", "Te", "Te", "Cd", "Cd", "Cd", "Cd", "Te", "Te", "Te", "Te", "Cd", "Tb", "Te", "Cd", "Tb", "Tb", "Te", "Te", "Tb", "Tb", "Tb", "Tb", "Tb", "Tb", "Tb", "Tb", "Tb", "Tb", "Tb", "Tb", "Tb", "Tb", "Tb"], "cartesian_positions_angstrom": [[-7.229, -0.052, -18.05], [-3.952, 2.543, -18.001], [-0.856, 4.652, -17.469], [-8.736, 6.621, -15.378], [-6.153, 1.908, -15.745], [-3.12, 3.147, -15.037], [-2.399, 6.389, -14.83], [-5.988, 5.217, -14.889], [-9.162, 3.241, -14.311], [-4.653, 1.105, -13.176], [-7.644, 1.267, -12.381], [-2.055, 4.593, -12.374], [-7.258, 4.783, -12.165], [-1.317, 1.232, -12.259], [-4.702, 3.338, -11.049], [0.046, 3.501, -10.195], [-4.412, 6.158, -9.886], [-9.238, 6.597, -9.842], [-2.53, 1.973, -9.315], [-6.773, 1.848, -9.262], [-4.642, 5.095, -6.994], [0.01, 4.95, -7.209], [-2.398, 3.444, -6.77], [-6.865, 3.405, -6.804], [-2.32, 1.64, -4.639], [-6.959, 1.64, -4.639], [0.0, 0.0, -4.639], [-4.639, 0.0, -4.639], [0.0, 4.92, -2.32], [-4.639, 4.92, -2.32], [-6.959, 3.28, -2.32], [-2.32, 3.28, -2.32], [-6.959, 1.64, 0.0], [-2.32, 1.64, 0.0], [-4.639, 0.0, 0.0], [0.0, 0.0, 0.0], [-4.639, 4.92, 2.32], [0.0, 4.92, 2.32], [-2.32, 3.28, 2.32], [-6.959, 3.28, 2.32], [-2.32, 1.64, 4.639], [-6.959, 1.64, 4.639], [0.0, 0.0, 4.639], [-4.639, 0.0, 4.639], [0.031, 4.848, 6.884], [-4.63, 4.965, 7.007], [-6.887, 3.285, 6.924], [-2.332, 3.309, 6.924], [-0.055, 0.042, 9.013], [-4.636, 0.138, 9.253], [-2.301, 1.731, 9.277], [-7.051, 1.722, 9.394], [-0.239, 5.06, 11.586], [-4.508, 5.392, 11.742], [-1.007, 2.112, 11.808], [-7.112, 0.186, 11.983], [-6.339, 2.323, 13.853], [-0.657, 0.564, 14.211], [-3.974, 0.451, 14.244], [-8.947, 3.764, 14.263], [-2.73, 3.537, 14.546], [-6.49, 5.499, 15.275], [-4.96, 3.246, 16.597], [-7.917, 1.187, 16.625], [-1.81, 5.426, 16.79], [-1.792, 2.141, 17.412], [-8.061, 4.405, 17.797], [-4.861, 0.023, 17.81], [-6.513, 2.22, 19.789], [-3.346, 4.282, 19.7], [-0.22, 0.046, 19.868], [-0.44, 3.264, 20.757], [-6.276, 5.452, 20.761], [-3.348, 1.085, 20.76], [-7.799, 1.014, 22.836], [-4.806, 3.389, 23.496], [-1.759, 5.525, 23.404]]}, "structure_relaxed_in_r2scan": {"lattice_angstrom": [[0.0, 6.561, 0.0], [-9.278, 0.0, 0.0], [-0.759, -2.391, 41.374]], "species": ["Tb", "Te", "Tb", "Te", "Tb", "Tb", "Tb", "Tb", "Tb", "Te", "Cd", "Te", "Te", "Cd", "Tb", "Tb", "Cd", "Cd", "Te", "Te", "Te", "Te", "Cd", "Cd", "Te", "Te", "Cd", "Cd", "Te", "Te", "Cd", "Cd", "Te", "Te", "Cd", "Cd", "Te", "Te", "Cd", "Cd", "Te", "Te", "Cd", "Cd", "Te", "Te", "Cd", "Cd", "Cd", "Cd", "Te", "Te", "Te", "Te", "Cd", "Tb", "Te", "Cd", "Tb", "Tb", "Te", "Te", "Tb", "Tb", "Tb", "Tb", "Tb", "Tb", "Tb", "Tb", "Tb", "Tb", "Tb", "Tb", "Tb", "Tb", "Tb"], "cartesian_positions_angstrom": [[-7.25, -0.164, -18.281], [-3.819, 2.575, -17.981], [-0.931, 4.618, -17.52], [-8.751, 6.627, -15.53], [-6.15, 1.827, -15.868], [-3.134, 3.194, -15.02], [-2.457, 6.471, -15.01], [-6.049, 5.165, -15.096], [-9.135, 3.303, -14.425], [-4.737, 1.14, -13.25], [-7.748, 1.256, -12.413], [-2.028, 4.672, -12.452], [-7.239, 4.804, -12.287], [-1.434, 1.398, -12.474], [-4.656, 3.431, -11.185], [0.061, 3.666, -10.188], [-4.49, 6.206, -9.913], [-9.377, 6.678, -9.884], [-2.475, 2.039, -9.386], [-6.77, 1.937, -9.348], [-4.629, 5.108, -6.99], [0.028, 4.932, -7.114], [-2.389, 3.451, -6.803], [-6.849, 3.404, -6.839], [-2.32, 1.64, -4.639], [-6.959, 1.64, -4.639], [0.0, 0.0, -4.639], [-4.639, 0.0, -4.639], [0.0, 4.92, -2.32], [-4.639, 4.92, -2.32], [-6.959, 3.28, -2.32], [-2.32, 3.28, -2.32], [-6.959, 1.64, 0.0], [-2.32, 1.64, 0.0], [-4.639, 0.0, 0.0], [0.0, 0.0, 0.0], [-4.639, 4.92, 2.32], [0.0, 4.92, 2.32], [-2.32, 3.28, 2.32], [-6.959, 3.28, 2.32], [-2.32, 1.64, 4.639], [-6.959, 1.64, 4.639], [0.0, 0.0, 4.639], [-4.639, 0.0, 4.639], [0.004, 4.861, 6.887], [-4.644, 4.981, 7.011], [-6.908, 3.301, 6.935], [-2.358, 3.303, 6.952], [-0.118, 0.041, 9.053], [-4.645, 0.133, 9.321], [-2.338, 1.771, 9.315], [-7.07, 1.719, 9.362], [-0.345, 5.065, 11.568], [-4.645, 5.288, 11.728], [-0.775, 2.056, 11.782], [-7.198, 0.2, 11.968], [-6.283, 2.291, 13.82], [-0.721, 0.611, 14.343], [-3.959, 0.324, 14.269], [-8.898, 3.739, 14.231], [-2.686, 3.481, 14.544], [-6.502, 5.49, 15.323], [-4.958, 3.206, 16.568], [-7.893, 1.223, 16.65], [-1.775, 5.356, 16.852], [-1.805, 2.051, 17.381], [-8.048, 4.394, 17.847], [-4.863, 0.017, 17.83], [-6.5, 2.259, 19.817], [-3.403, 4.146, 19.654], [-0.092, 0.116, 19.906], [-0.568, 3.28, 20.687], [-6.193, 5.5, 20.737], [-3.276, 0.959, 20.652], [-7.741, 1.022, 22.859], [-4.794, 3.472, 23.315], [-1.607, 5.521, 23.308]]}}, {"contact_face": "(0001)", "contact_strains_percent": [3.7, -4.7], "area_angstrom2": 91.3, "formula": "Cd38Tb40Te41", "electron_barrier_eV": -0.11, "hole_barrier_eV": 1.36, "interface_energy_J_per_m2": -1.91, "rough_electron_barriers_at_the_semiconductors_upper_and_lower_faces_from_the_field_in_its_middle_eV": [0.3, -0.53], "depth_of_the_deepest_atom_whose_bonding_differs_from_the_bulks_angstrom": 4.5, "k_mesh": [4, 2, 1], "largest_force_eV_per_angstrom": 0.103, "relaxation_settled": true, "thickest_mixed_layer_angstrom": 5.2, "contact_atoms": 40, "contact_atoms_over_3.6_angstrom_from_the_semiconductors": 9, "structure_from_the_learned_potential": {"lattice_angstrom": [[0.0, 6.561, 0.0], [-13.917, 0.0, 0.0], [6.814, -0.178, 42.55]], "species": ["Tb", "Tb", "Tb", "Tb", "Tb", "Tb", "Tb", "Tb", "Te", "Te", "Te", "Cd", "Te", "Cd", "Tb", "Tb", "Tb", "Tb", "Tb", "Cd", "Te", "Cd", "Cd", "Tb", "Te", "Te", "Cd", "Te", "Te", "Te", "Cd", "Te", "Cd", "Cd", "Te", "Te", "Te", "Cd", "Cd", "Cd", "Te", "Te", "Te", "Cd", "Cd", "Cd", "Te", "Te", "Te", "Cd", "Cd", "Cd", "Te", "Te", "Te", "Cd", "Cd", "Cd", "Te", "Te", "Te", "Cd", "Cd", "Cd", "Te", "Te", "Te", "Cd", "Cd", "Cd", "Te", "Te", "Te", "Cd", "Cd", "Cd", "Te", "Te", "Te", "Cd", "Cd", "Cd", "Cd", "Te", "Tb", "Tb", "Tb", "Cd", "Cd", "Tb", "Tb", "Cd", "Te", "Te", "Cd", "Tb", "Tb", "Tb", "Tb", "Tb", "Te", "Te", "Te", "Tb", "Tb", "Tb", "Tb", "Tb", "Tb", "Tb", "Tb", "Tb", "Tb", "Tb", "Tb", "Tb", "Tb", "Tb", "Tb"], "cartesian_positions_angstrom": [[-8.127, 0.693, -19.066], [-9.363, 4.069, -18.438], [-1.166, 1.078, -18.246], [-2.47, 4.202, -18.846], [-13.002, 4.364, -18.172], [-4.604, 1.446, -18.609], [-5.923, 4.701, -18.251], [-11.386, 1.106, -17.973], [-7.054, 2.307, -16.744], [-3.571, 6.003, -16.526], [-13.403, 6.471, -15.924], [-8.618, 6.109, -16.199], [-10.936, 3.398, -15.813], [-2.708, 2.812, -15.84], [-13.761, 2.754, -14.733], [-8.147, 3.656, -14.197], [-1.818, 6.158, -14.017], [-5.718, 0.431, -14.61], [-11.534, 5.624, -13.687], [-8.675, 0.377, -13.498], [-5.134, 3.548, -13.763], [-10.881, 2.01, -12.822], [-13.614, 1.184, -12.16], [-2.614, 2.772, -12.314], [-0.03, 4.507, -12.1], [-4.015, 6.603, -12.044], [-6.828, 1.696, -11.89], [-9.523, 4.617, -11.631], [-11.614, 1.658, -9.54], [-2.24, 1.958, -9.288], [-9.388, 6.448, -9.29], [-7.037, 1.568, -9.125], [-4.518, 0.299, -9.024], [-13.94, 0.247, -8.921], [0.074, 4.888, -6.948], [-9.349, 4.88, -6.964], [-4.632, 4.942, -6.994], [-11.567, 3.109, -7.058], [-6.987, 3.362, -6.874], [-2.295, 3.383, -6.823], [-11.598, 1.64, -4.639], [-6.959, 1.64, -4.639], [-2.32, 1.64, -4.639], [-9.278, 0.0, -4.639], [-4.639, 0.0, -4.639], [0.0, 0.0, -4.639], [-9.278, 4.92, -2.32], [-4.639, 4.92, -2.32], [0.0, 4.92, -2.32], [-6.959, 3.28, -2.32], [-2.32, 3.28, -2.32], [-11.598, 3.28, -2.32], [-6.959, 1.64, 0.0], [-2.32, 1.64, 0.0], [-11.598, 1.64, 0.0], [-4.639, 0.0, 0.0], [0.0, 0.0, 0.0], [-9.278, 0.0, 0.0], [-4.639, 4.92, 2.32], [0.0, 4.92, 2.32], [-9.278, 4.92, 2.32], [-2.32, 3.28, 2.32], [-11.598, 3.28, 2.32], [-6.959, 3.28, 2.32], [-2.32, 1.64, 4.639], [-11.598, 1.64, 4.639], [-6.959, 1.64, 4.639], [0.0, 0.0, 4.639], [-9.278, 0.0, 4.639], [-4.639, 0.0, 4.639], [0.025, 4.954, 7.058], [-9.331, 5.138, 7.1], [-4.638, 4.906, 6.964], [-11.545, 3.384, 6.827], [-7.078, 3.493, 6.725], [-2.282, 3.278, 6.951], [-2.36, 1.288, 9.033], [-7.048, 1.926, 9.123], [-11.504, 1.972, 9.414], [-4.733, 6.006, 9.588], [-10.393, 5.736, 9.975], [-13.4, 5.826, 9.816], [-7.466, 5.761, 10.404], [-2.345, 4.639, 10.839], [-4.54, 2.522, 10.792], [-0.235, 2.441, 10.999], [-9.072, 2.896, 11.123], [-11.579, 1.17, 12.684], [-9.142, 5.958, 12.768], [-0.334, 5.801, 12.852], [-5.495, 5.638, 12.849], [-11.642, 4.096, 12.753], [-6.665, 2.349, 13.05], [-2.917, 1.007, 13.219], [-2.818, 3.944, 13.583], [-0.217, 2.644, 14.839], [-8.379, 3.835, 15.12], [-11.055, 5.985, 15.231], [-4.778, 2.496, 15.485], [-3.003, 5.835, 15.809], [-6.055, 5.795, 15.87], [-13.933, 6.245, 15.962], [-11.221, 2.805, 15.986], [-8.33, 0.75, 17.544], [-6.54, 3.836, 18.355], [-13.407, 4.104, 18.193], [-1.453, 0.832, 18.555], [-11.834, 0.838, 18.344], [-9.906, 4.363, 18.408], [-3.116, 3.81, 18.508], [-4.968, 0.648, 18.634], [-7.881, 5.625, 21.061], [-6.492, 2.263, 21.648], [-11.636, 5.387, 21.201], [-9.778, 1.962, 20.922], [-1.112, 5.024, 21.042], [-13.337, 2.126, 21.095], [-4.484, 5.366, 21.575], [-3.159, 2.062, 21.321]]}, "structure_relaxed_in_r2scan": {"lattice_angstrom": [[0.0, 6.561, 0.0], [-13.917, 0.0, 0.0], [6.993, -0.146, 42.486]], "species": ["Tb", "Tb", "Tb", "Tb", "Tb", "Tb", "Tb", "Tb", "Te", "Te", "Te", "Cd", "Te", "Cd", "Tb", "Tb", "Tb", "Tb", "Tb", "Cd", "Te", "Cd", "Cd", "Tb", "Te", "Te", "Cd", "Te", "Te", "Te", "Cd", "Te", "Cd", "Cd", "Te", "Te", "Te", "Cd", "Cd", "Cd", "Te", "Te", "Te", "Cd", "Cd", "Cd", "Te", "Te", "Te", "Cd", "Cd", "Cd", "Te", "Te", "Te", "Cd", "Cd", "Cd", "Te", "Te", "Te", "Cd", "Cd", "Cd", "Te", "Te", "Te", "Cd", "Cd", "Cd", "Te", "Te", "Te", "Cd", "Cd", "Cd", "Te", "Te", "Te", "Cd", "Cd", "Cd", "Cd", "Te", "Tb", "Tb", "Tb", "Cd", "Cd", "Tb", "Tb", "Cd", "Te", "Te", "Cd", "Tb", "Tb", "Tb", "Tb", "Tb", "Te", "Te", "Te", "Tb", "Tb", "Tb", "Tb", "Tb", "Tb", "Tb", "Tb", "Tb", "Tb", "Tb", "Tb", "Tb", "Tb", "Tb", "Tb"], "cartesian_positions_angstrom": [[-8.106, 0.609, -19.068], [-9.467, 4.089, -18.438], [-1.227, 1.131, -18.277], [-2.575, 4.243, -18.924], [-13.12, 4.286, -18.087], [-4.636, 1.42, -18.688], [-6.008, 4.667, -18.119], [-11.359, 1.049, -17.954], [-7.21, 2.237, -16.756], [-3.588, 5.99, -16.578], [-13.464, 6.509, -15.944], [-8.53, 6.092, -16.176], [-11.0, 3.294, -15.763], [-2.742, 2.861, -15.927], [-13.821, 2.754, -14.682], [-8.137, 3.687, -14.256], [-1.874, 6.034, -14.085], [-5.596, 0.648, -14.66], [-11.444, 5.673, -13.825], [-8.651, 0.419, -13.504], [-5.158, 3.625, -13.739], [-10.925, 1.983, -12.704], [-13.682, 1.094, -12.222], [-2.609, 2.791, -12.336], [0.058, 4.564, -12.077], [-4.019, 6.63, -12.037], [-6.87, 1.825, -11.902], [-9.461, 4.623, -11.649], [-11.549, 1.683, -9.507], [-2.186, 1.936, -9.27], [-9.388, 6.42, -9.32], [-7.016, 1.514, -9.134], [-4.476, 0.268, -9.099], [-13.867, 0.272, -8.906], [0.103, 4.891, -6.933], [-9.306, 4.883, -6.951], [-4.616, 4.944, -6.997], [-11.525, 3.122, -7.051], [-6.961, 3.326, -6.926], [-2.277, 3.384, -6.847], [-11.598, 1.64, -4.639], [-6.959, 1.64, -4.639], [-2.32, 1.64, -4.639], [-9.278, 0.0, -4.639], [-4.639, 0.0, -4.639], [0.0, 0.0, -4.639], [-9.278, 4.92, -2.32], [-4.639, 4.92, -2.32], [0.0, 4.92, -2.32], [-6.959, 3.28, -2.32], [-2.32, 3.28, -2.32], [-11.598, 3.28, -2.32], [-6.959, 1.64, 0.0], [-2.32, 1.64, 0.0], [-11.598, 1.64, 0.0], [-4.639, 0.0, 0.0], [0.0, 0.0, 0.0], [-9.278, 0.0, 0.0], [-4.639, 4.92, 2.32], [0.0, 4.92, 2.32], [-9.278, 4.92, 2.32], [-2.32, 3.28, 2.32], [-11.598, 3.28, 2.32], [-6.959, 3.28, 2.32], [-2.32, 1.64, 4.639], [-11.598, 1.64, 4.639], [-6.959, 1.64, 4.639], [0.0, 0.0, 4.639], [-9.278, 0.0, 4.639], [-4.639, 0.0, 4.639], [0.081, 4.884, 6.979], [-9.248, 5.156, 7.108], [-4.608, 4.907, 6.986], [-11.426, 3.386, 6.85], [-7.042, 3.462, 6.778], [-2.269, 3.262, 6.997], [-2.159, 1.224, 8.99], [-6.996, 1.869, 9.156], [-11.346, 1.833, 9.338], [-4.866, 5.916, 9.699], [-10.744, 5.484, 10.209], [-13.574, 5.933, 9.676], [-7.681, 5.691, 10.252], [-2.386, 4.558, 10.839], [-4.439, 2.315, 10.857], [-0.067, 2.551, 10.848], [-9.048, 2.888, 11.183], [-11.591, 1.218, 12.577], [-9.123, 5.975, 12.806], [-0.35, 5.884, 12.823], [-5.613, 5.634, 12.852], [-11.648, 4.154, 12.794], [-6.601, 2.471, 13.085], [-2.98, 0.922, 13.324], [-2.811, 3.911, 13.558], [-0.033, 2.694, 14.624], [-8.33, 3.944, 15.154], [-11.114, 6.101, 15.198], [-4.695, 2.411, 15.591], [-2.945, 5.622, 15.927], [-6.022, 5.797, 15.957], [-13.972, 6.424, 15.942], [-11.129, 2.848, 16.003], [-8.411, 0.856, 17.423], [-6.694, 3.804, 18.377], [-13.458, 4.194, 18.076], [-1.569, 1.196, 18.361], [-11.91, 0.892, 18.365], [-9.983, 4.54, 18.414], [-3.452, 3.954, 18.744], [-5.05, 0.645, 18.717], [-7.86, 5.777, 20.984], [-6.449, 2.374, 21.593], [-11.714, 5.452, 21.186], [-9.753, 2.029, 20.822], [-1.219, 5.237, 20.801], [-13.381, 2.285, 21.032], [-4.567, 5.395, 21.678], [-3.101, 2.003, 21.352]]}}, {"contact_face": "(10-11)", "contact_strains_percent": [4.0, -7.0], "area_angstrom2": 91.3, "formula": "Cd37Tb39Te42", "electron_barrier_eV": -0.18, "hole_barrier_eV": 1.42, "interface_energy_J_per_m2": -2.03, "k_mesh": [4, 2, 1], "largest_force_eV_per_angstrom": 0.084, "relaxation_settled": true, "thickest_mixed_layer_angstrom": 9.5, "contact_atoms": 39, "contact_atoms_over_3.6_angstrom_from_the_semiconductors": 0, "structure_from_the_learned_potential": {"lattice_angstrom": [[4.639, 6.561, 0.0], [-9.278, 6.561, 0.0], [2.8, 5.757, 42.356]], "species": ["Tb", "Tb", "Tb", "Cd", "Tb", "Tb", "Tb", "Tb", "Tb", "Tb", "Tb", "Te", "Te", "Tb", "Tb", "Te", "Te", "Tb", "Tb", "Tb", "Te", "Tb", "Tb", "Cd", "Te", "Te", "Cd", "Cd", "Te", "Cd", "Te", "Te", "Cd", "Cd", "Te", "Te", "Te", "Cd", "Cd", "Cd", "Te", "Te", "Te", "Cd", "Cd", "Cd", "Te", "Te", "Te", "Cd", "Cd", "Cd", "Te", "Te", "Te", "Cd", "Cd", "Cd", "Te", "Te", "Te", "Cd", "Cd", "Cd", "Te", "Te", "Te", "Cd", "Cd", "Cd", "Te", "Te", "Te", "Cd", "Cd", "Cd", "Cd", "Cd", "Cd", "Te", "Te", "Te", "Te", "Te", "Te", "Tb", "Cd", "Tb", "Tb", "Tb", "Cd", "Cd", "Cd", "Cd", "Te", "Te", "Cd", "Tb", "Tb", "Tb", "Tb", "Tb", "Tb", "Tb", "Te", "Te", "Tb", "Tb", "Tb", "Tb", "Tb", "Tb", "Tb", "Tb", "Tb", "Tb", "Tb", "Te"], "cartesian_positions_angstrom": [[-4.344, 1.942, -22.67], [-7.444, 2.865, -23.683], [-3.906, 10.05, -19.528], [-2.314, 1.984, -19.003], [-4.915, 0.197, -19.637], [-6.294, 8.432, -17.196], [-3.477, 6.654, -18.204], [-6.52, 4.917, -16.82], [-2.668, 3.98, -16.45], [-0.081, 0.678, -17.22], [0.098, 3.816, -18.182], [-4.183, 9.53, -15.336], [-5.046, 3.352, -14.714], [0.282, 3.204, -14.626], [-0.255, 7.104, -16.285], [-7.403, 6.958, -14.556], [-2.098, 1.193, -14.736], [-4.303, 6.537, -14.321], [-6.268, 9.199, -12.615], [-2.676, 10.761, -12.964], [-1.493, 5.609, -13.876], [-2.888, 3.26, -12.485], [1.356, 5.903, -12.491], [-0.62, 8.099, -11.562], [-5.102, 11.77, -11.594], [-4.946, 5.255, -11.414], [-3.49, 8.07, -11.637], [0.134, 3.298, -11.286], [-2.162, 2.018, -9.723], [-0.138, 5.786, -9.689], [-6.916, 8.354, -9.509], [-2.278, 7.88, -8.951], [-9.243, 6.724, -9.186], [-4.779, 6.605, -8.843], [-4.669, 4.742, -6.833], [-4.704, 11.526, -7.012], [0.006, 4.899, -6.956], [-2.438, 9.854, -6.912], [-7.001, 9.811, -6.971], [-2.259, 3.217, -7.007], [-2.32, 8.201, -4.639], [-6.959, 8.201, -4.639], [-2.32, 1.64, -4.639], [-4.639, 6.561, -4.639], [-9.278, 6.561, -4.639], [0.0, 6.561, -4.639], [-4.639, 4.92, -2.32], [-4.639, 11.481, -2.32], [0.0, 4.92, -2.32], [-2.32, 9.841, -2.32], [-6.959, 9.841, -2.32], [-2.32, 3.28, -2.32], [-2.32, 8.201, 0.0], [-6.959, 8.201, 0.0], [-2.32, 1.64, 0.0], [-4.639, 6.561, 0.0], [-9.278, 6.561, 0.0], [0.0, 6.561, 0.0], [-4.639, 4.92, 2.32], [-4.639, 11.481, 2.32], [0.0, 4.92, 2.32], [-2.32, 9.841, 2.32], [-6.959, 9.841, 2.32], [-2.32, 3.28, 2.32], [-2.32, 8.201, 4.639], [-6.959, 8.201, 4.639], [-2.32, 1.64, 4.639], [-4.639, 6.561, 4.639], [-9.278, 6.561, 4.639], [0.0, 6.561, 4.639], [-4.667, 4.935, 6.97], [-4.552, 11.419, 6.884], [-0.025, 4.828, 6.906], [-2.267, 9.74, 7.029], [-6.904, 9.84, 6.96], [-2.389, 3.28, 6.934], [-0.156, 6.384, 9.216], [-4.63, 6.625, 9.251], [0.245, 0.147, 8.997], [-2.292, 8.226, 9.487], [-2.334, 1.359, 9.078], [-6.841, 8.424, 9.488], [-0.348, 4.788, 11.617], [-4.442, 4.598, 11.281], [-4.247, 11.468, 11.191], [-2.159, 9.54, 12.282], [0.018, 7.423, 13.312], [-2.266, 2.527, 11.798], [2.463, 3.636, 12.091], [-2.903, 5.92, 13.528], [0.158, 1.919, 14.429], [-1.366, 7.857, 16.156], [2.608, 6.474, 14.208], [-3.746, 12.152, 13.909], [-4.924, 8.208, 13.4], [-0.912, 4.788, 15.555], [-5.559, 4.316, 15.101], [2.413, 3.723, 15.847], [-3.613, 9.638, 15.759], [-3.065, 2.626, 15.281], [1.088, 6.479, 17.273], [4.5, 6.231, 16.734], [-6.293, 7.065, 16.057], [-3.326, 5.653, 17.521], [1.147, 9.284, 18.502], [0.125, 5.116, 19.842], [-2.207, 9.131, 22.882], [-6.081, 11.15, 19.311], [2.475, 7.412, 20.751], [1.57, 1.12, 19.52], [0.79, 4.129, 26.49], [-0.32, 2.935, 17.685], [-4.182, 3.647, 21.37], [0.948, 4.754, 22.821], [-2.135, 11.136, 18.773], [-3.557, 11.926, 22.004], [-4.774, 6.594, 20.95], [5.003, 8.381, 22.241]]}, "structure_relaxed_in_r2scan": {"lattice_angstrom": [[4.639, 6.561, 0.0], [-9.278, 6.561, 0.0], [2.788, 5.985, 41.845]], "species": ["Tb", "Tb", "Tb", "Cd", "Tb", "Tb", "Tb", "Tb", "Tb", "Tb", "Tb", "Te", "Te", "Tb", "Tb", "Te", "Te", "Tb", "Tb", "Tb", "Te", "Tb", "Tb", "Cd", "Te", "Te", "Cd", "Cd", "Te", "Cd", "Te", "Te", "Cd", "Cd", "Te", "Te", "Te", "Cd", "Cd", "Cd", "Te", "Te", "Te", "Cd", "Cd", "Cd", "Te", "Te", "Te", "Cd", "Cd", "Cd", "Te", "Te", "Te", "Cd", "Cd", "Cd", "Te", "Te", "Te", "Cd", "Cd", "Cd", "Te", "Te", "Te", "Cd", "Cd", "Cd", "Te", "Te", "Te", "Cd", "Cd", "Cd", "Cd", "Cd", "Cd", "Te", "Te", "Te", "Te", "Te", "Te", "Tb", "Cd", "Tb", "Tb", "Tb", "Cd", "Cd", "Cd", "Cd", "Te", "Te", "Cd", "Tb", "Tb", "Tb", "Tb", "Tb", "Tb", "Tb", "Te", "Te", "Tb", "Tb", "Tb", "Tb", "Tb", "Tb", "Tb", "Tb", "Tb", "Tb", "Tb", "Te"], "cartesian_positions_angstrom": [[-4.192, 2.212, -21.745], [-6.851, 3.375, -23.386], [-3.959, 10.693, -18.854], [-2.552, 1.901, -18.821], [-5.164, -0.209, -19.555], [-6.299, 8.491, -17.249], [-3.352, 6.911, -17.794], [-6.122, 5.326, -16.857], [-2.392, 4.008, -16.47], [-0.185, 0.772, -17.165], [0.207, 3.587, -18.273], [-3.547, 9.414, -15.964], [-4.828, 3.288, -14.972], [0.61, 3.295, -14.803], [0.468, 6.644, -16.188], [-7.364, 6.95, -14.582], [-1.784, 1.296, -14.456], [-4.174, 6.795, -14.341], [-6.477, 8.927, -12.272], [-2.544, 10.581, -13.179], [-1.359, 5.515, -13.916], [-2.921, 3.275, -12.42], [1.448, 5.888, -12.434], [-0.797, 8.023, -12.224], [-5.012, 11.588, -11.752], [-4.978, 5.358, -11.532], [-3.541, 8.165, -11.657], [0.06, 3.503, -11.092], [-2.286, 1.906, -9.677], [-0.285, 6.134, -9.806], [-7.037, 8.249, -9.273], [-2.419, 8.048, -9.021], [-9.388, 6.65, -9.304], [-4.79, 6.573, -8.831], [-4.705, 4.718, -6.797], [-4.791, 11.545, -7.012], [-0.081, 5.027, -7.022], [-2.523, 9.884, -6.902], [-7.134, 9.901, -6.912], [-2.259, 3.223, -7.039], [-2.32, 8.201, -4.639], [-6.959, 8.201, -4.639], [-2.32, 1.64, -4.639], [-4.639, 6.561, -4.639], [-9.278, 6.561, -4.639], [0.0, 6.561, -4.639], [-4.639, 4.92, -2.32], [-4.639, 11.481, -2.32], [0.0, 4.92, -2.32], [-2.32, 9.841, -2.32], [-6.959, 9.841, -2.32], [-2.32, 3.28, -2.32], [-2.32, 8.201, 0.0], [-6.959, 8.201, 0.0], [-2.32, 1.64, 0.0], [-4.639, 6.561, 0.0], [-9.278, 6.561, 0.0], [0.0, 6.561, 0.0], [-4.639, 4.92, 2.32], [-4.639, 11.481, 2.32], [0.0, 4.92, 2.32], [-2.32, 9.841, 2.32], [-6.959, 9.841, 2.32], [-2.32, 3.28, 2.32], [-2.32, 8.201, 4.639], [-6.959, 8.201, 4.639], [-2.32, 1.64, 4.639], [-4.639, 6.561, 4.639], [-9.278, 6.561, 4.639], [0.0, 6.561, 4.639], [-4.666, 4.919, 6.923], [-4.628, 11.441, 6.886], [-0.048, 4.823, 6.936], [-2.303, 9.814, 6.963], [-6.964, 9.807, 7.011], [-2.395, 3.226, 7.006], [-0.1, 6.266, 9.372], [-4.698, 6.614, 9.194], [0.042, 0.2, 8.992], [-2.284, 8.118, 9.245], [-2.448, 1.475, 9.276], [-6.956, 8.337, 9.467], [-0.292, 4.643, 11.761], [-4.364, 4.678, 11.268], [-4.588, 11.409, 11.088], [-2.229, 9.683, 11.858], [-0.382, 8.085, 13.925], [-2.479, 2.494, 12.178], [2.393, 3.317, 12.288], [-2.532, 5.884, 13.686], [0.112, 1.98, 14.542], [-1.385, 8.108, 16.713], [2.187, 6.622, 14.605], [-4.513, 12.244, 13.806], [-4.621, 7.985, 13.012], [-0.745, 4.834, 16.053], [-5.15, 4.289, 14.576], [2.313, 3.604, 16.224], [-3.404, 9.744, 15.238], [-2.916, 2.806, 15.871], [1.141, 6.612, 17.633], [4.455, 6.039, 16.927], [-6.472, 6.944, 15.205], [-2.983, 5.915, 18.158], [1.313, 9.459, 19.086], [-0.179, 5.424, 20.084], [-2.675, 8.808, 23.452], [-6.659, 10.754, 19.623], [2.619, 7.155, 21.025], [2.383, 0.908, 18.578], [1.724, 4.32, 26.698], [-0.349, 2.749, 18.376], [-4.913, 4.083, 21.569], [0.731, 4.816, 23.05], [-1.298, 11.006, 17.89], [-3.404, 11.822, 21.376], [-4.915, 7.389, 20.977], [5.638, 8.513, 21.357]]}}, {"contact_face": "(10-11)", "contact_strains_percent": [4.0, -7.0], "area_angstrom2": 91.3, "formula": "Cd33Tb42Te39", "electron_barrier_eV": -0.17, "hole_barrier_eV": 1.41, "interface_energy_J_per_m2": -2.13, "rough_electron_barriers_at_the_semiconductors_upper_and_lower_faces_from_the_field_in_its_middle_eV": [-0.03, -0.31], "depth_of_the_deepest_atom_whose_bonding_differs_from_the_bulks_angstrom": 4.8, "k_mesh": [4, 2, 1], "largest_force_eV_per_angstrom": 0.113, "relaxation_settled": true, "thickest_mixed_layer_angstrom": 7.9, "contact_atoms": 42, "contact_atoms_over_3.6_angstrom_from_the_semiconductors": 10, "structure_from_the_learned_potential": {"lattice_angstrom": [[4.639, 6.561, 0.0], [-9.278, 6.561, 0.0], [1.148, -2.008, 41.671]], "species": ["Tb", "Tb", "Tb", "Tb", "Tb", "Tb", "Tb", "Tb", "Tb", "Tb", "Tb", "Tb", "Cd", "Cd", "Cd", "Te", "Te", "Te", "Tb", "Te", "Tb", "Tb", "Tb", "Tb", "Te", "Te", "Cd", "Te", "Te", "Cd", "Te", "Cd", "Te", "Te", "Te", "Cd", "Cd", "Cd", "Te", "Te", "Te", "Cd", "Cd", "Cd", "Te", "Te", "Te", "Cd", "Cd", "Cd", "Te", "Te", "Te", "Cd", "Cd", "Cd", "Te", "Te", "Te", "Cd", "Cd", "Cd", "Te", "Te", "Te", "Cd", "Cd", "Cd", "Te", "Te", "Te", "Cd", "Cd", "Cd", "Cd", "Cd", "Tb", "Te", "Te", "Te", "Te", "Te", "Tb", "Tb", "Te", "Tb", "Tb", "Tb", "Cd", "Te", "Cd", "Te", "Cd", "Cd", "Tb", "Tb", "Tb", "Tb", "Tb", "Tb", "Tb", "Te", "Tb", "Tb", "Tb", "Tb", "Tb", "Tb", "Tb", "Tb", "Tb", "Tb", "Tb", "Tb"], "cartesian_positions_angstrom": [[-6.764, 11.605, -22.282], [2.255, 7.786, -19.914], [-3.176, 4.238, -18.965], [-2.363, 10.276, -18.133], [-3.535, 12.642, -16.782], [0.201, 2.477, -17.842], [-1.1, 5.378, -16.176], [-5.588, 9.225, -16.671], [2.631, 6.601, -16.075], [-4.448, 1.813, -17.126], [-4.778, 5.101, -15.524], [-2.645, 8.836, -15.17], [1.432, 4.116, -15.088], [-8.823, 7.973, -14.349], [-4.768, 11.492, -14.193], [-2.431, 6.288, -13.585], [-2.463, 2.808, -14.848], [-5.566, 7.76, -13.957], [0.494, 7.054, -13.371], [-0.967, 9.85, -12.76], [-6.863, 5.94, -11.986], [2.024, 3.215, -12.235], [-2.7, 3.909, -11.85], [-3.563, 8.424, -11.636], [-4.807, 11.194, -11.192], [0.037, 5.023, -11.078], [-4.404, 5.869, -9.786], [-6.919, 8.062, -9.656], [-2.407, 1.921, -9.507], [-0.155, 0.229, -9.111], [-2.408, 8.101, -8.98], [0.054, 6.793, -8.829], [-4.66, 4.973, -7.023], [-4.699, 11.51, -6.993], [0.065, 4.806, -6.873], [-2.321, 9.954, -6.836], [-6.903, 9.713, -7.026], [-2.374, 3.324, -6.912], [-2.32, 8.201, -4.639], [-6.959, 8.201, -4.639], [-2.32, 1.64, -4.639], [-4.639, 6.561, -4.639], [-9.278, 6.561, -4.639], [0.0, 6.561, -4.639], [-4.639, 4.92, -2.32], [-4.639, 11.481, -2.32], [0.0, 4.92, -2.32], [-2.32, 9.841, -2.32], [-6.959, 9.841, -2.32], [-2.32, 3.28, -2.32], [-2.32, 8.201, 0.0], [-6.959, 8.201, 0.0], [-2.32, 1.64, 0.0], [-4.639, 6.561, 0.0], [-9.278, 6.561, 0.0], [0.0, 6.561, 0.0], [-4.639, 4.92, 2.32], [-4.639, 11.481, 2.32], [0.0, 4.92, 2.32], [-2.32, 9.841, 2.32], [-6.959, 9.841, 2.32], [-2.32, 3.28, 2.32], [-2.32, 8.201, 4.639], [-6.959, 8.201, 4.639], [-2.32, 1.64, 4.639], [-4.639, 6.561, 4.639], [-9.278, 6.561, 4.639], [0.0, 6.561, 4.639], [-4.602, 5.08, 7.058], [-4.62, 11.554, 7.154], [0.028, 5.095, 7.032], [-2.236, 9.79, 7.052], [-6.931, 9.972, 6.654], [-2.309, 3.374, 6.907], [-0.984, 7.92, 8.771], [-3.995, 7.059, 9.182], [2.276, 5.388, 9.174], [-2.589, 1.877, 9.359], [-7.296, 8.766, 9.357], [-0.227, 5.303, 10.966], [-2.406, 9.466, 12.774], [-5.21, 12.165, 11.64], [-0.346, 2.26, 11.322], [-5.068, 8.953, 11.395], [-4.846, 6.194, 12.866], [-7.736, 5.64, 13.904], [-1.903, 6.563, 13.084], [1.575, 5.122, 13.504], [0.599, 7.96, 14.353], [-7.34, 8.706, 13.508], [-6.203, 2.498, 16.162], [-1.489, 3.604, 14.345], [-1.04, 0.259, 15.419], [-6.553, 11.043, 16.41], [-4.129, 4.887, 15.501], [-4.529, 8.681, 15.073], [-0.673, 5.793, 16.374], [0.886, 2.235, 16.578], [-2.904, 2.096, 17.046], [-8.334, 4.959, 17.285], [1.252, 5.02, 18.932], [-5.919, 6.849, 17.128], [-5.111, 4.02, 18.757], [-0.874, 1.095, 19.289], [-1.924, 4.246, 19.758], [-2.998, 7.247, 18.381], [-2.701, 9.74, 20.862], [0.144, 7.579, 20.478], [-1.608, 5.32, 23.119], [-4.704, 4.265, 22.174], [-7.172, 6.482, 20.064], [3.933, 2.97, 22.852], [-4.273, 7.09, 21.602], [0.908, 3.321, 21.974]]}, "structure_relaxed_in_r2scan": {"lattice_angstrom": [[4.639, 6.561, 0.0], [-9.278, 6.561, 0.0], [1.262, -2.341, 41.617]], "species": ["Tb", "Tb", "Tb", "Tb", "Tb", "Tb", "Tb", "Tb", "Tb", "Tb", "Tb", "Tb", "Cd", "Cd", "Cd", "Te", "Te", "Te", "Tb", "Te", "Tb", "Tb", "Tb", "Tb", "Te", "Te", "Cd", "Te", "Te", "Cd", "Te", "Cd", "Te", "Te", "Te", "Cd", "Cd", "Cd", "Te", "Te", "Te", "Cd", "Cd", "Cd", "Te", "Te", "Te", "Cd", "Cd", "Cd", "Te", "Te", "Te", "Cd", "Cd", "Cd", "Te", "Te", "Te", "Cd", "Cd", "Cd", "Te", "Te", "Te", "Cd", "Cd", "Cd", "Te", "Te", "Te", "Cd", "Cd", "Cd", "Cd", "Cd", "Tb", "Te", "Te", "Te", "Te", "Te", "Tb", "Tb", "Te", "Tb", "Tb", "Tb", "Cd", "Te", "Cd", "Te", "Cd", "Cd", "Tb", "Tb", "Tb", "Tb", "Tb", "Tb", "Tb", "Te", "Tb", "Tb", "Tb", "Tb", "Tb", "Tb", "Tb", "Tb", "Tb", "Tb", "Tb", "Tb"], "cartesian_positions_angstrom": [[-6.739, 11.845, -22.759], [1.433, 8.368, -19.319], [-3.522, 5.342, -18.122], [-1.472, 10.38, -18.158], [-3.997, 12.155, -17.383], [0.131, 2.338, -17.882], [-0.461, 6.085, -16.956], [-5.858, 9.272, -16.592], [2.628, 6.406, -15.954], [-3.788, 2.657, -15.949], [-5.784, 5.55, -15.442], [-2.649, 8.472, -15.652], [1.006, 4.019, -15.16], [-8.331, 7.667, -14.784], [-4.307, 11.308, -14.47], [-2.588, 5.387, -14.78], [-1.944, 1.559, -13.471], [-5.117, 7.995, -13.761], [-0.048, 6.735, -13.47], [-1.093, 9.73, -13.161], [-6.74, 6.049, -12.004], [2.037, 3.191, -12.389], [-2.964, 3.931, -12.024], [-3.415, 8.748, -11.485], [-4.811, 11.386, -11.376], [-0.219, 4.84, -11.139], [-4.385, 5.99, -9.774], [-6.961, 8.15, -9.655], [-2.493, 1.942, -9.433], [-0.207, 0.289, -9.214], [-2.365, 8.044, -8.844], [0.085, 6.668, -8.951], [-4.658, 5.015, -7.02], [-4.706, 11.562, -7.027], [0.056, 4.795, -6.861], [-2.326, 10.015, -6.823], [-6.892, 9.721, -7.058], [-2.398, 3.312, -6.936], [-2.32, 8.201, -4.639], [-6.959, 8.201, -4.639], [-2.32, 1.64, -4.639], [-4.639, 6.561, -4.639], [-9.278, 6.561, -4.639], [0.0, 6.561, -4.639], [-4.639, 4.92, -2.32], [-4.639, 11.481, -2.32], [0.0, 4.92, -2.32], [-2.32, 9.841, -2.32], [-6.959, 9.841, -2.32], [-2.32, 3.28, -2.32], [-2.32, 8.201, 0.0], [-6.959, 8.201, 0.0], [-2.32, 1.64, 0.0], [-4.639, 6.561, 0.0], [-9.278, 6.561, 0.0], [0.0, 6.561, 0.0], [-4.639, 4.92, 2.32], [-4.639, 11.481, 2.32], [0.0, 4.92, 2.32], [-2.32, 9.841, 2.32], [-6.959, 9.841, 2.32], [-2.32, 3.28, 2.32], [-2.32, 8.201, 4.639], [-6.959, 8.201, 4.639], [-2.32, 1.64, 4.639], [-4.639, 6.561, 4.639], [-9.278, 6.561, 4.639], [0.0, 6.561, 4.639], [-4.666, 5.056, 7.015], [-4.698, 11.512, 7.119], [-0.046, 5.067, 6.995], [-2.274, 9.732, 7.123], [-7.018, 9.886, 6.764], [-2.39, 3.343, 6.967], [-1.052, 8.006, 8.946], [-4.091, 7.042, 9.15], [2.154, 5.472, 9.177], [-2.702, 1.955, 9.453], [-7.444, 8.844, 9.473], [-0.321, 5.323, 11.003], [-2.38, 9.543, 12.666], [-5.185, 12.164, 11.471], [-0.518, 2.265, 11.656], [-5.069, 8.972, 11.355], [-4.713, 6.232, 12.885], [-7.715, 5.77, 13.652], [-1.736, 6.701, 13.253], [1.653, 5.236, 13.526], [0.903, 8.141, 14.253], [-7.25, 8.81, 13.522], [-6.037, 2.426, 16.038], [-1.275, 3.834, 14.507], [-0.92, 0.256, 15.243], [-6.675, 11.293, 16.612], [-4.042, 4.889, 15.493], [-4.473, 8.83, 15.068], [-0.304, 5.966, 16.507], [0.929, 2.252, 16.554], [-2.704, 2.203, 17.082], [-8.234, 5.027, 17.09], [1.079, 4.57, 19.354], [-5.827, 6.893, 17.074], [-5.488, 3.915, 18.687], [-0.932, 0.211, 19.109], [-2.317, 4.102, 19.822], [-2.922, 7.241, 18.221], [-3.518, 10.851, 20.934], [0.349, 7.79, 20.113], [-0.706, 5.358, 22.286], [-4.942, 4.625, 22.302], [-6.477, 6.822, 20.238], [3.326, 2.673, 22.54], [-3.145, 7.497, 21.547], [0.261, 2.237, 21.437]]}}], "notes_on_the_results": {"notes": ["in cells 1, 3 and 4 the two interfaces together are rich in the semiconductor's anions, as the search could choose among a face's endings and add atoms; a real contact with fewer to draw on could have another barrier", "in cell 3 none of the contact's atoms is clear of the semiconductor's, so the Fermi level is the reacted layer's, which needn't be a metal", "at electron barriers under 0.12 eV the Fermi level is inside r²SCAN's own conduction band, whose electrons may hold the barrier up", "in all of its cells the two crystals have mixed, so the interface isn't abrupt: the barrier there is that of the mixed layer found, and not of the contact's own crystal and face, and the interface energy includes the heat of that reaction, as far as this thin cell and short search let it go", "the search could add or remove atoms at the chemical potentials given, as if from a reservoir, and the interface energy includes what that gained; had the two crystals been their only source, with pure elements left over, the same cells would give −1.74 J/m², or less if those elements reacted in turn", "in cells 3 and 4 the thin contact has sheared, changed its structure or lost its order, as most atoms in its middle have left its crystal's sites, and the interface energy includes what that gained", "the calculated gap is 0.2 to 0.4 eV narrower than the measured one"]}, "run_times": ["structure search with the learned potential PET-MAD, 4 runs (77 to 119 atoms): 416 to 708 s each on 16 vCPUs (AMD EPYC, Intel Xeon).", "r²SCAN relaxation in our DFT code, 4 runs (77 to 119 atoms): 162 to 1,298 s each on 16 vCPUs (AMD EPYC, Intel Xeon).", "r²SCAN single point in our DFT code (77 atoms): 703 s on 16 vCPUs (Intel Xeon).", "r²SCAN single point in our DFT code, 3 runs (114 to 119 atoms): 221 to 278 s each on 16 vCPUs (AMD EPYC, Intel Xeon)."]}